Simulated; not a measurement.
{"formula": "AuAsTe", "space_group": "Pca2_1", "property": "electronic permittivity and Born charges", "method": {"name": "HSE06 perturbation theory, with the ions held, on the structure from r²SCAN+rVV10", "program": "dft", "known_error": "In our tests of HSE06 on 19 crystals without moments, the electronic permittivity was typically 2% from the measured one, and at worst 35% too low."}, "notes": ["The structure's stability wasn't tested in HSE06.", "The values leave out spin–orbit coupling.", "The remaining notes are on the crystal's structure and ground state.", "Without spin–orbit coupling, a narrow gap in r²SCAN+rVV10 of a compound of Sb, Te, Hg or Tl can be too wide as well as too narrow."], "caution": "Some of these results are doubtful; see the notes after them.", "values": {"electronic_permittivity": null, "refractive_index": null, "principal_refractive_indices": null, "birefringence": null, "reflectance_below_the_gap": null, "electronic_polarisability_Å3_per_formula_unit": null, "electronic_permittivity_tensor": null, "born_charges_e": null}, "structure": {"cell": {"a": 8.308, "b": 6.221, "c": 6.029}, "sites": [["Au", "4a", 0.0042, 0.2318, 0], ["As", "4a", 0.103, 0.1261, 0.3799], ["Te", "4a", 0.1007, 0.636, 0.0986]], "relaxed_in": "r²SCAN+rVV10", "starting_structure": "a calculated one from the Alexandria database"}, "ground_state": {"method": "r²SCAN+rVV10", "program": "dft", "energy_above_hull_meV_per_atom": 33, "magnetic_order": "none"}, "notes_on_the_results": {"notes": ["Those differ slightly, which adds to the error of any difference between the runs, and can by itself fail a check.", "The numbers that follow are only as calculated, and are too unsure to count as results. The response to a field didn't converge with the k-points of our usual mesh, and no finer one was run.", "Electronic permittivity ε∞, with the ions held: 10.03 along a, 19.70 along b and 19.94 along c, with a mean of 16.56. Well below the gap and above the vibrations, the mean gives a refractive index of 4.069, and the birefringence is 1.298. Light that passes straight through the layers has indices of 4.439 and 4.465, which differ by 0.026.", "Born charges in e, as means over directions: Au −0.33 (principal values −0.78, −0.64 and +0.42), As +0.91 (principal values −0.06, +0.58 and +2.21), Te −0.57 (principal values −1.42, −0.40 and +0.10).", "Where the gap without exact exchange is narrow or closed, as it is here, HSE06's electronic permittivity can be far off."]}, "run_times": {"this_property": ["HSE06 single point (12 atoms, 36 k-points): 74 s on 16 vCPUs (Intel Xeon).", "HSE06 DFPT permittivity and Born charges with their ground state (12 atoms, 36 k-points): 25 min on 32 vCPUs (Intel Xeon).", "r²SCAN DFPT permittivity and Born charges with their ground state (12 atoms, 36 k-points): 4.5 min on 16 vCPUs (Intel Xeon).", "r²SCAN DFPT permittivity and Born charges with their ground state (12 atoms, 108 k-points, 256-point k-mesh for the density and further k-points of its own for the field's response): 4.7 min on 16 vCPUs (Intel Xeon).", "Together these used 16 vCPU-hours."]}}